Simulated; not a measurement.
{"formula": "Li4AgBr5", "space_group": "P3m1", "property": "Bader charges", "method": {"name": "r²SCAN+rVV10, with Bader's analysis of the density", "program": "our DFT code", "known_error": "In our tests on over 100 crystals, our DFT code's and VASP's mean charges of an element differed by 0.01 e in the median, and by about 0.3 e at most, in perchlorates, where our DFT code's match a calculation with all the electrons."}, "notes": ["Sites are numbered by element in the order of the structure's list, and are given only where an element's atoms differ by 0.05 e or more.", "A Bader charge is not an oxidation state: in a salt it's usually smaller, and in an alloy it also counts how the atoms share the space.", "Our own script averages the atoms' charges, and gives any maximum of the density on a bond between two like atoms of a non-metal or metalloid to those atoms.", "The remaining notes are on the crystal's structure and ground state.", "r²SCAN+rVV10 puts Cu's and Ag's filled d levels too high, so such a compound's gap is typically 1 to 2 eV too narrow, and can close."], "values": {"mean_charges_e": {"Li": 0.9, "Ag": 0.48, "Br": -0.81}, "charges_of_unlike_sites_e": {"Br1": -0.9, "Br2": -0.9, "Br3": -0.9, "Br4": -0.59, "Br5": -0.59, "Br6": -0.9, "Br7": -0.9, "Br8": -0.9, "Br9": -0.78, "Br10": -0.78}, "mean_basin_volumes_Å3": {"Li": 3.8, "Ag": 24.2, "Br": 42.8}}, "structure": {"cell": {"a": 4.159, "c": 34.027}, "sites": [["Li", "1a", 0, 0, 0], ["Li", "1a", 0, 0, 0.1936], ["Li", "1a", 0, 0, 0.3878], ["Li", "1a", 0, 0, 0.582], ["Li", "1a", 0, 0, 0.7913], ["Li", "1b", "1/3", "2/3", 0.0965], ["Li", "1b", "1/3", "2/3", 0.2907], ["Li", "1b", "1/3", "2/3", 0.4849], ["Ag", "1b", "1/3", "2/3", 0.6822], ["Ag", "1b", "1/3", "2/3", 0.8909], ["Br", "1a", 0, 0, 0.1198], ["Br", "1a", 0, 0, 0.314], ["Br", "1a", 0, 0, 0.5082], ["Br", "1a", 0, 0, 0.7173], ["Br", "1a", 0, 0, 0.926], ["Br", "1b", "1/3", "2/3", 0.0227], ["Br", "1b", "1/3", "2/3", 0.2169], ["Br", "1b", "1/3", "2/3", 0.4111], ["Br", "1b", "1/3", "2/3", 0.6044], ["Br", "1b", "1/3", "2/3", 0.8131]], "relaxed_in": "r²SCAN+rVV10", "starting_structure": "a calculated one from the Alexandria database"}, "ground_state": {"method": "r²SCAN+rVV10", "program": "our DFT code", "energy_above_hull_meV_per_atom": 29, "magnetic_order": "none"}, "run_times": {"this_property": ["Our DFT code, r²SCAN+rVV10 single point with Bader charges (20 atoms, 144 k-points): 17 s on 16 vCPUs (Intel Xeon)."]}}